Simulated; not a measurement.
{"formula": "Ba2IClF2", "space_group": "P4mm", "property": "orbital make-up of the electronic states", "method": {"name": "r²SCAN+rVV10, with Löwdin's projections of the states", "program": "our DFT code", "known_error": "In our tests on 61 crystals, our DFT code and VASP agreed within 0.05 eV on a centre and 1 point on a share nine times in ten, but another choice of orbitals often changes a share by 10 to 60% of itself, and typically moves a centre by 0.1 eV, or by 0.3 for an early metal's d and 0.7 for a metal's p."}, "notes": ["Our DFT code projects the states on free atoms' orbitals, made orthogonal by Löwdin's method, and our own script averages over energy, so counts and shares are approximate.", "A shell's centre is the mean energy of the middle 80% of its filled states, over all its element's atoms, and its marks are the means around their 10% and 90% points. Its count includes its share of the bonds, so a formally empty shell has one too.", "What a shell has below the lowest energy that is counted, as in the 2s bands of N, O and F, is left out, so its count can be short.", "Energies are from the valence-band top, and states are counted down to −12 eV, or −17 for Ba 5p. A shell may have gaps between its marks, so its centre is a mean and needn't be a level. Weight in a distant band can pull a mark far out, and the centre too.", "The shares of the highest filled and the lowest empty state are means over any states that are degenerate with them. Those within 0.3 eV can differ, since a flatter band nearby can outweigh that state.", "The rest of the states lies in shells that aren't named, such as most elements' outer s, or in no orbital, as between the atoms. Most metals' empty p shells aren't projected on, so their neighbours' counts and shares take in part of that weight.", "The empty d shell of Ba is projected on for the shares, and not for the counts.", "The d shell of Ba is wide enough to take in part of the neighbours' states, so its weight in the filled states can be too high.", "These states are calculated without spin–orbit coupling, which would split Ba 5p and I 5p.", "The remaining notes are on the crystal's structure and ground state.", "The gap of a halide in r²SCAN+rVV10 is typically 25 to 35% too narrow, by our tests.", "With spin–orbit coupling a gap in r²SCAN+rVV10 is usually too narrow, so it needn't be nearer the real one than the gap without."], "structure": {"cell": {"a": 4.455, "c": 8.033}, "sites": [["Ba", "1a", 0, 0, 0], ["Ba", "1b", 0.5, 0.5, 0.3557], ["I", "1a", 0, 0, 0.5596], ["Cl", "1b", 0.5, 0.5, 0.8852], ["F", "2c", 0.5, 0, 0.188]], "relaxed_in": "r²SCAN+rVV10", "starting_structure": "a calculated one, made by putting other elements into a structure from the Materials Project or the Crystallography Open Database and relaxing it with the learned potential PET-OMat"}, "values": {"filled_shells": {"Ba 5p": {"electrons_per_atom": 6.0, "centre_eV": -10.75, "lower_mark_eV": -11.1, "upper_mark_eV": -9.8}, "I 5p": {"electrons_per_atom": 5.7, "centre_eV": -0.65, "lower_mark_eV": -1.6, "upper_mark_eV": -0.2}, "Cl 3p": {"electrons_per_atom": 5.8, "centre_eV": -1.29, "lower_mark_eV": -1.9, "upper_mark_eV": -0.6}, "F 2p": {"electrons_per_atom": 5.8, "centre_eV": -3.24, "lower_mark_eV": -3.6, "upper_mark_eV": -2.8}}, "shares_within_0.3_eV_of_the_valence_band_top_percent": {"I 5p": 84, "Cl 3p": 7, "Ba 5d": 6, "F 2p": 2, "the rest": 2}, "shares_within_0.3_eV_of_the_conduction_band_bottom_percent": {"Ba 5d": 78, "the rest": 21}, "shares_of_the_highest_filled_state_percent": {"I 5p": 87, "Cl 3p": 6, "Ba 5d": 3, "F 2p": 2, "the rest": 2}, "shares_of_the_lowest_empty_state_percent": {"Ba 5d": 78, "the rest": 22}}, "ground_state": {"method": "r²SCAN+rVV10", "program": "our DFT code", "energy_above_hull_meV_per_atom": 25, "magnetic_order": "none"}, "notes_on_the_results": {"notes": ["The highest energy at which Ba 5p holds most of the states is −10.00 eV, and the next band begins 6.30 eV above that."]}, "run_times": {"this_property": ["Our DFT code, r²SCAN+rVV10 single point with density of states, 2 runs (6 atoms, 108 k-points, 1,183-point k-mesh for the density of states): 7 to 17 s each on 16 vCPUs.", "Of these, the runs added for the analysis of the shells (methods run: r²SCAN+rVV10) used 1.9 vCPU-minutes.", "Of these, the runs added for the analysis of the band edges (methods run: r²SCAN+rVV10) used 4.5 vCPU-minutes.", "A calculation may also rest on runs that weren't added for it."]}}